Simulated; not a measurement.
{"formula": "SnS2O6F2", "space_group": "P2_1/c", "property": "band gap under pressure", "method": {"name": "r²SCAN+rVV10, from cells of slightly less and more volume with the shape and atoms relaxed, at 0 K", "program": "dft", "known_error": "In our tests of r²SCAN on nine mostly stiff crystals without moments, the gap's dE/d ln V was on average 1.0 eV from the measured one and its dE/dP 7 meV per GPa, though a soft crystal's error per GPa can be many times that."}, "notes": ["Its molecules, chains or layers are only weakly bound to one another, so the modulus, and any slope per GPa, is rough.", "The slopes leave out spin–orbit coupling, which can change them.", "The remaining notes are on the crystal's structure and ground state.", "The gap in r²SCAN+rVV10 is typically 20 to 30% too narrow, by our tests."], "caution": "Some of these results are doubtful; see the notes after them.", "values": {"gap_slope_with_pressure_meV_per_GPa": 1.0, "gap_slope_with_log_volume_eV": -0.02, "least_direct_gap_slope_with_log_volume_eV": -0.88, "hydrostatic_bulk_modulus_GPa": 19.8}, "structure": {"cell": {"a": 5.161, "b": 9.409, "c": 13.729, "beta": 111.14}, "sites": [["Sn", "4e", 0.011, 0.1982, 0.1669], ["S", "4e", 0.1571, 0.1855, 0.9302], ["S", "4e", 0.4556, 0.0066, 0.6885], ["O", "4e", -0.026, 0.0654, 0.9005], ["O", "4e", 0.1113, 0.2052, 0.3512], ["O", "4e", 0.2022, 0.2435, 0.033], ["O", "4e", 0.2454, 0.0886, 0.7116], ["O", "4e", 0.3236, 0.584, 0.8259], ["O", "4e", 0.461, 0.1168, 0.2421], ["F", "4e", 0.2925, 0.5617, 0.0795], ["F", "4e", 0.4531, 0.1251, 0.9425]], "relaxed_in": "r²SCAN+rVV10", "starting_structure": "a measured one from the Crystallography Open Database"}, "ground_state": {"method": "r²SCAN+rVV10", "program": "dft", "energy_above_hull_meV_per_atom": 47, "band_gap_eV": 4.77, "band_gap_with_spin_orbit_eV": 4.71, "magnetic_order": "none"}, "notes_on_the_results": {"notes": ["With 2% less and more volume (steps of 0.02 in ln V), and the shape and atoms relaxed, the pressure changes by +0.42 and −0.37 GPa, which is a bulk modulus of 19.8 GPa. Each 1% of volume changes a by 0.36%, b by 0.29% and c by 0.23%, and the angles too.", "The r²SCAN+rVV10 gap changes by +1 meV when squeezed and by 0 meV when stretched, so dE/d ln V is −0.02 eV and dE/dP is 1.0 meV per GPa.", "The least direct gap changes by +19 meV when squeezed and by −16 meV when stretched, so its dE/d ln V is −0.88 eV and its dE/dP is 44.2 meV per GPa.", "A slope of under 1 eV in the volume is within the method's error, so even its sign is unsure.", "The remaining notes are on the crystal's structure and ground state.", "Its volume ends 5% smaller than in the measured structure from which it began. The calculation leaves out thermal and zero-point expansion."]}, "run_times": {"this_property": ["r²SCAN+rVV10 relaxation in a fixed cell, 9 runs (44 atoms, 60 k-points): from 34 s (2 steps) to 99 s (9 steps) on 16 vCPUs (AMD EPYC), summing to 11 min.", "r²SCAN+rVV10 single point with band energies, 3 runs (44 atoms, 16 k-points, bands at 40 k-points): 21 to 31 s each on 16 vCPUs (AMD EPYC), summing to 77 s.", "Together these used 3.2 vCPU-hours."]}}